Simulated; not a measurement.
{"material": "amorphous Zr₅₄Ni₂₁Cu₁₇Si₈", "nominal_atomic_percent": {"Cu": 17.0, "Ni": 21.0, "Si": 8.0, "Zr": 54.0}, "how_its_cells_were_made": "The learned potential PET-MAD-S 1.6 cooled 6 melts of about 100 atoms (starting temperature 2100 to 2600 K) at 23 to 28 K/ps, with its pressure corrected to DFT's, to 45% of their starting temperature, and then to 300 K in a few ps. VASP, in r²SCAN at one k-point, without spin, then relaxed each glass's atoms and volume at 0 K. So fast a quench leaves more disorder than a real glass has, and the composition may really crystallise or unmix.", "cell": "Number 6 of 6. One cell's values scatter about the glass's.", "atoms_in_the_cell": {"Cu": 18, "Ni": 22, "Si": 8, "Zr": 56}, "structure": {"method": "A learned potential's quench, relaxed in r²SCAN by VASP.", "cubic_cell_side_angstrom": 12.252, "positions_angstrom": {"Cu": [[1.72, 4.36, 8.75], [8.32, 2.55, 0.7], [2.27, 10.9, 4.93], [6.83, 6.05, 7.79], [3.75, 5.74, 9.01], [4.46, 9.08, 4.31], [12.23, 1.87, 3.37], [3.71, 0.81, 1.0], [6.53, 4.33, 0.26], [0.8, 1.73, 6.2], [5.61, 11.61, 1.16], [10.57, 10.9, 1.28], [5.24, 4.03, 7.35], [0.3, 3.77, 4.8], [8.98, 10.89, 8.84], [10.75, 1.97, 5.35], [11.85, 6.05, 9.07], [11.65, 10.82, 8.43]], "Ni": [[4.63, 3.78, 4.38], [9.44, 10.79, 11.35], [2.01, 5.75, 4.58], [1.67, 9.51, 1.91], [0.46, 8.36, 9.27], [4.41, 10.5, 9.28], [6.4, 5.0, 2.7], [9.85, 2.65, 2.85], [1.37, 9.64, 7.26], [2.08, 3.98, 2.98], [5.07, 1.09, 3.02], [3.07, 8.23, 9.07], [3.7, 8.28, 2.06], [9.97, 4.51, 9.46], [7.88, 9.03, 10.12], [7.95, 3.28, 10.56], [7.06, 6.71, 1.02], [9.28, 7.83, 5.66], [10.64, 2.21, 9.88], [7.84, 0.59, 7.66], [3.48, 2.45, 8.36], [4.54, 11.59, 5.25]], "Si": [[9.86, 3.93, 11.65], [1.86, 11.31, 0.18], [8.54, 9.86, 3.23], [6.38, 8.22, 11.68], [2.15, 4.59, 0.57], [10.93, 7.02, 1.99], [8.39, 1.29, 5.57], [8.25, 8.63, 7.84]], "Zr": [[6.65, 8.46, 5.6], [8.89, 5.07, 1.61], [2.71, 3.82, 6.21], [1.51, 6.76, 7.36], [1.83, 8.34, 4.56], [3.49, 0.29, 10.62], [8.18, 6.24, 10.65], [8.6, 0.85, 10.39], [6.42, 10.92, 10.98], [3.4, 3.36, 10.78], [11.07, 6.37, 11.64], [1.78, 10.44, 9.73], [11.7, 12.0, 11.05], [11.21, 9.29, 3.55], [0.57, 11.71, 2.56], [3.8, 9.49, 6.87], [1.49, 6.87, 1.84], [3.12, 0.19, 7.26], [9.52, 6.12, 7.48], [1.01, 1.47, 8.89], [12.22, 11.53, 5.74], [3.74, 9.26, 11.94], [5.75, 1.45, 9.03], [9.07, 8.6, 0.55], [9.93, 0.04, 3.62], [8.25, 3.29, 7.83], [11.69, 6.32, 4.62], [6.19, 9.0, 2.03], [4.34, 3.42, 1.87], [6.77, 11.65, 4.2], [5.6, 7.97, 9.09], [6.41, 10.84, 7.57], [8.16, 11.97, 1.24], [4.56, 6.22, 0.09], [6.71, 5.18, 5.3], [0.23, 3.69, 10.9], [4.41, 6.38, 3.47], [9.49, 4.19, 4.88], [1.5, 1.91, 0.85], [5.97, 4.52, 9.8], [4.23, 6.53, 6.45], [7.23, 2.5, 3.24], [8.49, 7.13, 3.47], [10.39, 0.83, 7.75], [10.35, 8.76, 9.8], [9.19, 10.6, 6.02], [2.73, 1.48, 4.11], [5.59, 1.79, 5.9], [11.44, 8.58, 6.7], [0.05, 9.11, 0.07], [11.88, 4.28, 2.0], [6.0, 1.72, 12.03], [10.71, 1.6, 0.73], [3.66, 10.97, 2.66], [1.83, 6.62, 10.77], [11.64, 3.87, 7.41]]}}, "density": {"method": "The volume that VASP's r²SCAN gave after the learned potential's quench.", "known_error": "Against 31 measured amorphous metals it was 3% high on average, and its root-mean-square error in a change was 9%.", "g_per_cm3": 7.01}, "resistivity": {"method": "Calculated by the Kubo–Greenwood formula, in r²SCAN without spin, by our plane-wave PAW DFT code, at 500 eV on a shifted 3×3×3 mesh. The formula's delta function is broadened to a half-width of 0.1 eV at 1/e of its height. The conductivity is averaged over the axes. The structure is VASP's relaxed one, with no thermal motion, so the temperature enters only by the Fermi function. Spin–orbit coupling, localisation beyond the cell, and a real sample's impurities, voids and surfaces are left out.", "known_error": "It narrowly missed our bar on 93 measured amorphous metals with under 40% of Mn, Fe and Co. It was about 10% low on average, and the root-mean-square error of the logarithm was 26% (32% among films), against 53% for one constant. By a split made afterwards, the 71 that are based on transition metals give 21% against 28%, with 83% of clearly different pairs in the right order, where our bar is 85%. All ten that measure over 300 µΩ cm came out at 0.4 to 0.7 of that. Only one of the 93 held nitrogen, and none was a boride or phosphide of an early transition metal.", "at_300_k_microohm_cm": 192.0, "at_other_broadenings_microohm_cm": {"0.05 eV": 192.0, "0.2 eV": 192.0, "0.4 eV": 183.0}, "notes_on_the_results": {"cautions": ["Among the checked alloys that were calculated at 100 to 200 µΩ cm, one constant did as well as this method (22%), so a small difference from another such alloy may not be real."]}}, "density_of_states": {"method": "Our sums over the same levels, in r²SCAN without spin, by our plane-wave PAW DFT code, each broadened by exp(−x²/s²) with s = 0.15 eV, and counting both spins.", "known_error": "It wasn't checked against measurements. A measured Sommerfeld coefficient is larger than the bare one, by the electrons' coupling to vibrations and spins.", "at_the_fermi_level_per_ev_and_atom": 0.79}, "run_times": ["r²SCAN ground state and Kubo–Greenwood sums in our DFT code (104 atoms): 402 s on 16 vCPUs (AMD EPYC)."]}